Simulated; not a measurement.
{"formula": "CsScP2SeS6", "space_group": "C2", "property": "relaxed structure and formation energy", "method": {"name": "r²SCAN+rVV10", "program": "dft"}, "notes": ["The hull is built from a list of measured and predicted phases of these elements, in the same method. Most of those were relaxed by a learned potential and then loosely by DFT, which in a few left the potential's cell as it was.", "In our tests the cohesive energies of 22 transition metals missed by 0.4 eV per atom on average, and a compound carries its elements' errors in proportion.", "A label such as S1 counts that element's sites, in the structure's order.", "Our list of phases has no other structure of this formula, so none was compared.", "The gap in r²SCAN+rVV10 is typically 20 to 30% too narrow, by our tests."], "values": {"formation_energy_eV_per_atom": -0.987, "energy_above_hull_meV_per_atom": 0, "cohesive_energy_eV_per_atom": 4.01, "band_gap_eV": 2.2, "gap_is_direct": true, "least_direct_gap_eV": 2.2, "density_g_per_cm3": 2.92, "volume_Å3_per_atom": 26.44, "magnetic_order": "none", "dimensions_of_bonding": 3, "is_polar": true, "nearest_neighbours_Å": {"P–S": 2.02, "P–Se": 2.3, "Sc–S": 2.57, "Cs–Se": 3.59}, "neighbours": {"Cs": "2 Se at 3.59 Å and 8 S at 3.60 to 3.90 Å [2 more S at 4.40 Å]", "Sc": "6 S (2 at 2.57, 2 at 2.59 and 2 at 2.60 Å) [ScS₆ octahedron, angles 79 to 108°]", "P": "3 S (2 at 2.02 and 1 at 2.03 Å) and 1 Se at 2.30 Å", "Se": "2 P at 2.30 Å (103° apart) and 2 Cs at 3.59 Å", "S1 and S3": "1 P at 2.02 Å, 1 Sc at 2.59 to 2.60 Å (P–S–Sc 85 to 114°) and 1 Cs at 3.60 to 3.69 Å", "S2": "1 P at 2.03 Å, 1 Sc at 2.57 Å (P–S–Sc 86°) and 2 Cs at 3.80 and 3.90 Å"}, "shortest_distances_of_other_pairs_Å": {"Cs–P": 4.25}, "lowest_mixture_of_other_formulas": [{"formula": "CsScP2S7", "space_group": "C2", "share_of_atoms": 0.857, "formation_energy_eV_per_atom": -1.016, "structure_is_from": "OQMD"}, {"formula": "CsScP2Se7", "space_group": "C2", "share_of_atoms": 0.143, "formation_energy_eV_per_atom": -0.802, "structure_is_from": "OQMD"}], "energy_above_that_mixture_meV_per_atom": -2}, "structure": {"cell": {"a": 8.87, "b": 9.743, "c": 6.793, "beta": 97.7}, "sites": [["Cs", "2a", 0, 0, 0], ["Sc", "2b", 0, 0.6196, 0.5], ["P", "4c", 0.1994, 0.266, 0.5906], ["Se", "2b", 0, 0.1184, 0.5], ["S", "4c", 0.1285, 0.4297, 0.7348], ["S", "4c", 0.1611, 0.6499, 0.2148], ["S", "4c", 0.1988, 0.7973, 0.6542]], "relaxed_in": "r²SCAN+rVV10", "before_relaxation": {"source": "a calculated one from the Open Quantum Materials Database", "space_group": "C2", "cell": {"a": 8.943, "b": 9.924, "c": 7.027, "beta": 97.99}, "sites": [["Cs", "2a", 0, 0, 0], ["Sc", "2b", 0, 0.5947, 0.5], ["P", "4c", 0.2026, 0.2441, 0.5846], ["Se", "2b", 0, 0.0998, 0.5], ["S", "4c", 0.1376, 0.4086, 0.7228], ["S", "4c", 0.1605, 0.6274, 0.2257], ["S", "4c", 0.1954, 0.7716, 0.6533]]}}, "notes_on_the_results": {"notes": ["DFT reaches this structure both by itself and after a learned potential has taken the relaxation's first steps. No distortion of lower symmetry was looked for, except any that an order of spins or orbitals brings, so the crystal may be unstable against one.", "Through its 6 S, Sc shares edges with 2 P, and corners with 2 P. Through its 1 Se and 3 S, P shares an edge with 1 Sc, and corners with 1 Sc and 1 P (P–Se–P 103°). That count leaves out Cs.", "The formation energy is relative to bcc Cs, hcp Sc (ferromagnetic in r²SCAN+rVV10, unlike the real metal; the moments lower that metal by about 40 meV per Sc atom), black P (measured enthalpies usually start from red P or else from white P, which lies higher), trigonal Se and orthorhombic S₈.", "No moments survive from a start with parallel spins.", "The band gap is direct, at Γ."], "on_the_method": {"known_error": "On compounds with a large volume per atom in our tests, it missed measured formation enthalpies by 0.06 eV per atom and volumes by 1.7% on average. Its competing phases and elements may have used any of our builds. Put on one zero, their energies agreed within 0.13 meV per atom in nine of ten, but about one magnetic run in fifty ended in another state."}}, "run_times": {"relaxation_and_ground_state": ["The learned potential PET-MAD, first guess at the structure, which DFT may not use (11 atoms): 11 s on 4 vCPUs (Intel Xeon).", "r²SCAN+rVV10 single point, 2 runs (11 atoms, 36 k-points, spin-polarised): 13 to 32 s each on 4 vCPUs.", "r²SCAN+rVV10 single point (11 atoms, 150 k-points): 11 s on 16 vCPUs (Intel Xeon).", "r²SCAN+rVV10 relaxation (11 atoms, 36 k-points, 7 steps): 11 s on 16 vCPUs (AMD EPYC).", "r²SCAN+rVV10 relaxation (11 atoms, 24 k-points, 7 steps): 31 s on 4 vCPUs (Intel Xeon).", "r²SCAN+rVV10 single point with band energies (11 atoms, 36 k-points, bands at 84 k-points): 11 s on 16 vCPUs (AMD EPYC).", "r²SCAN+rVV10 single point with band energies (11 atoms, 36 k-points, bands at 11 k-points): 18 s on 4 vCPUs (Intel Xeon).", "Together these used 16 vCPU-minutes."]}}